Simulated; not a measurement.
{"formula": "CsLi2Cd2Cl7", "space_group": "I4/mmm", "property": "Bader charges", "method": {"name": "r²SCAN+rVV10, with Bader's analysis of the density", "program": "our DFT code", "known_error": "In our tests on over 100 crystals, our DFT code's and VASP's mean charges of an element differed by 0.01 e in the median, and by about 0.3 e at most, in perchlorates, where our DFT code's match a calculation with all the electrons."}, "notes": ["Sites are numbered by element in the order of the structure's list, and are given only where an element's atoms differ by 0.05 e or more.", "A Bader charge is not an oxidation state: in a salt it's usually smaller, and in an alloy it also counts how the atoms share the space.", "Our own script averages the atoms' charges, and gives any maximum of the density on a bond between two like atoms of a non-metal or metalloid to those atoms.", "The remaining notes are on the crystal's structure and ground state.", "The gap of a halide in r²SCAN+rVV10 is typically 25 to 35% too narrow, by our tests."], "values": {"mean_charges_e": {"Cs": 0.88, "Li": 0.92, "Cd": 1.23, "Cl": -0.74}, "charges_of_unlike_sites_e": {"Cl1": -0.7, "Cl2": -0.79, "Cl3": -0.72}, "mean_basin_volumes_Å3": {"Cs": 37.1, "Li": 3.8, "Cd": 15.3, "Cl": 29.8}}, "structure": {"cell": {"a": 5.235, "c": 20.722}, "sites": [["Cs", "2a", 0, 0, 0], ["Li", "4d", 0, 0.5, 0.25], ["Cd", "4e", 0, 0, 0.3754], ["Cl", "2b", 0, 0, 0.5], ["Cl", "4e", 0, 0, 0.2514], ["Cl", "8g", 0, 0.5, 0.1264]], "relaxed_in": "r²SCAN+rVV10", "starting_structure": "a calculated one from the Alexandria database"}, "ground_state": {"method": "r²SCAN+rVV10", "program": "our DFT code", "energy_above_hull_meV_per_atom": 16, "magnetic_order": "none"}, "run_times": {"this_property": ["Our DFT code, r²SCAN+rVV10 single point with Bader charges (12 atoms, 147 k-points): 23 s on 4 vCPUs (Intel Xeon)."]}}